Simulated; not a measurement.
{"formula": "FrMo(SO4)2", "space_group": "P-3", "property": "refractive index and optical absorption", "method": {"name": "r²SCAN+U by independent particles, moved to HSE06's gap, without excitons, local fields, phonons or spin–orbit coupling", "program": "dft", "known_error": "We have no test on magnets, and in our tests on 54 other crystals with direct gaps over 1.2 eV, it missed the refractive index measured below the gap by 3% on average."}, "notes": ["In a magnet one shift for all transitions is crude, and those within an ion's own shell, which colour many such crystals, are missing.", "Spin–orbit coupling, which is left out, may change the gap and this spectrum.", "The onsets share the error of HSE06's gap. In our one test on a magnet of a 4d or 5d metal HSE06's gap was about 2 eV wider than the measured one, and in 44 magnetic insulators of 3d metals it missed by 0.7 eV on average.", "Coordinates of k are in the reciprocal axes of the conventional cell.", "The remaining notes are on the crystal's structure and ground state.", "Nearly all the compounds of Fr from which the hull is built are copies of like elements' compounds, so a missing competing phase is likelier than usual.", "The gap in r²SCAN+U may be too narrow, but a U on Mo or W can also open a gap in a crystal that is really a metal.", "r²SCAN+U can choose the wrong magnetic order, or give one to a crystal that really has none."], "caution": "Some of these results are doubtful; see the notes after them.", "values": {"refractive_index_at_long_wavelengths": 1.68, "electronic_permittivity": 2.83, "refractive_index_at_589_nm": 1.7, "refractive_index_at_589_nm_by_polarisation": {"across c": 1.7, "along c": 1.71}, "birefringence_at_long_wavelengths": 0.005, "birefringence_at_589_nm": 0.005, "abbe_number": 48, "onset_of_direct_absorption_at_1_per_μm_eV": 4.76, "onset_above_band_gap_eV": 0.81, "onset_of_direct_absorption_at_10_per_μm_eV": 6.17, "direct_absorption_at_589_nm_per_μm": 0, "efficiency_of_an_ideal_solar_cell_0.5_μm_thick_by_direct_absorption_percent": 0.0}, "structure": {"cell": {"a": 4.984, "c": 9.153}, "sites": [["Fr", "1a", 0, 0, 0], ["Mo", "1b", 0, 0, 0.5], ["S", "2d", "1/3", "2/3", 0.3071], ["O", "2d", "1/3", "2/3", 0.1484], ["O", "6g", 0.0697, 0.3707, 0.3617]], "relaxed_in": "r²SCAN+U (U = 2.7 eV on Mo)", "starting_structure": "a guess, made by putting other elements into another crystal's structure, with its cell estimated from like compounds, by learned potentials and a fit to DFT's volumes"}, "ground_state": {"method": "r²SCAN+U", "program": "dft", "energy_above_hull_meV_per_atom": 0, "magnetic_order": "ferromagnetic", "kind_of_order_is_decided_in_this_method": false}, "notes_on_the_results": {"notes": ["Every transition is moved up by 0.22 eV, which makes the least direct gap 4.74 eV, as in HSE06. The band gap in HSE06 is 3.94 eV, and without a phonon or the flip of a spin nothing is absorbed between the two.", "The transition across r²SCAN+U's least direct gap, at a point near k = (0.31, 0.09, 0.3), is forbidden or nearly so: its Kane energy 2|p|²/m is under 0.01 eV. No transition at that point up to 3.0 eV higher has a mean Kane energy of 1 eV.", "The polarisations' onsets lie close together: their spread, from where one reaches 1 per μm to where all do, is 0.04 eV.", "Up to 12 eV, the mean ε₂, smoothed by 0.1 eV, has 6 peaks, of which the lowest in energy and the most prominent are 0.35 at 5.2 eV, 2.4 at 6.4 eV, 1.4 at 7.3 eV and 2.5 at 9.2 eV.", "HSE06 can hold up moments and open a false gap in a compound of a 4d or 5d metal that is really a metal, as many ruthenates and molybdates are.", "The remaining notes are on the crystal's structure and ground state.", "The magnetic order is undecided, since the lowest states are too close to rank with confidence."]}, "run_times": {"this_property": ["HSE06 single point with band energies (12 atoms, 32 k-points, bands at 2 k-points, spin-polarised): 20 s on 16 vCPUs (AMD EPYC).", "PBEsol+U single point (12 atoms, 18 k-points, spin-polarised): 6 s on 4 vCPUs (AMD EPYC).", "HSE06 single point (12 atoms, 32 k-points, spin-polarised): 11 s on 16 vCPUs (AMD EPYC).", "r²SCAN+U single point with independent-particle optics, 2 runs (12 atoms, 256 k-points, spin-polarised): 18 s (1 k-point for the optics, 30 empty bands) and 2.6 min (46 empty bands, k·p interpolation between the k-points) on 16 vCPUs (AMD EPYC).", "Together these used 56 vCPU-minutes."]}}